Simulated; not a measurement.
{"formula": "C16H11FO4", "space_group": "P-1", "property": "band gap", "method": {"name": "HSE06, without phonons or spin–orbit coupling, but for the values that name the coupling", "program": "dft", "known_error": ""}, "notes": ["Coordinates of k are in the reciprocal axes of the conventional cell."], "structure": {"cell": {"a": 5.65, "b": 7.992, "c": 13.597, "alpha": 98.53, "beta": 91.01, "gamma": 90.01}, "sites": [["C", "2i", 0.0228, 0.2989, 0.4012], ["C", "2i", 0.029, 0.5183, 0.7546], ["C", "2i", 0.0457, 0.4112, 0.8345], ["C", "2i", 0.103, 0.7192, 0.1575], ["C", "2i", 0.1751, 0.3864, 0.2551], ["C", "2i", 0.1836, 0.6107, 0.6067], ["C", "2i", 0.2019, 0.2932, 0.333], ["C", "2i", 0.2095, 0.5209, 0.6861], ["C", "2i", 0.2347, 0.4523, 0.91], ["C", "2i", 0.2829, 0.7935, 0.2273], ["C", "2i", 0.2936, 0.7807, 0.3303], ["C", "2i", 0.3029, 0.9665, 0.8949], ["C", "2i", 0.3365, 0.06, 0.6456], ["C", "2i", 0.3524, 0.0409, 0.7443], ["C", "2i", 0.4603, 0.8919, 0.1947], ["C", "2i", 0.4762, 0.8524, 0.391], ["H", "2i", 0.0864, 0.7764, 0.0901], ["H", "2i", 0.1539, 0.7145, 0.3619], ["H", "2i", 0.189, 0.0104, 0.5985], ["H", "2i", 0.1817, 1.0291, 0.9503], ["H", "2i", 0.3164, 0.3873, 0.2023], ["H", "2i", 0.3191, 0.6095, 0.5511], ["H", "2i", 0.3577, 0.2169, 0.3409], ["H", "2i", 0.3685, 0.4476, 0.6929], ["H", "2i", 0.3826, 0.3967, 0.027], ["H", "2i", 0.3479, 0.8389, 0.9079], ["H", "2i", 0.4785, 0.8396, 0.4692], ["O", "2i", 0.1995, 0.9599, 0.7976], ["O", "2i", 0.2377, 0.3633, 0.9844], ["O", "2i", 0.3846, 0.563, 0.9035], ["O", "2i", 0.4844, 0.9327, 0.102], ["F", "2i", 0.0497, 0.2111, 0.4785]], "relaxed_in": "r²SCAN+rVV10", "starting_structure": "a measured one from the Crystallography Open Database"}, "values": {"band_gap_eV": 2.85, "gap_type": "direct", "valence_top_at": "zone-boundary point k = (0.5, −0.5, 0)", "conduction_bottom_at": "zone-boundary point k = (0.5, −0.5, 0)", "least_direct_gap_eV": 2.85, "band_gap_with_spin_orbit_eV": 2.85}, "ground_state": {"method": "r²SCAN+rVV10", "program": "dft", "energy_above_hull_meV_per_atom": 268, "band_gap_eV": 2.05, "magnetic_order": "none"}, "notes_on_the_results": {"notes": ["The conduction bands are as low at the zone-boundary point k = (0.5, 0.5, −0.5), to within 0.01 eV.", "Spin–orbit coupling doesn't change the gap in r²SCAN on this structure, and so is taken not to change HSE06's.", "The remaining notes are on the crystal's structure and ground state.", "Its volume ends 7% smaller than in the measured structure from which it began. The calculation leaves out thermal and zero-point expansion."]}, "run_times": {"this_property": ["HSE06 single point with band energies (64 atoms, 18 k-points, bands at 6 k-points): 54 s on 32 vCPUs (Intel Xeon).", "r²SCAN single point, 2 runs (64 atoms): 18 s (16 k-points) and 32 s (80 k-points) on 16 vCPUs (Intel Xeon).", "r²SCAN single point with band energies, 2 runs (64 atoms, 16 k-points): 15 s (bands at 72 k-points) and 32 s (bands at 46 k-points) on 16 vCPUs.", "r²SCAN+SOC single point with band energies (64 atoms, 16 k-points, with a search for the band edges over many further k-points): 55 s on 16 vCPUs (Intel Xeon).", "Together these used 69 vCPU-minutes.", "Of these, the runs added for a study of the band edges with spin–orbit coupling (methods run: r²SCAN, r²SCAN+SOC) used 41 vCPU-minutes.", "A calculation may also rest on runs that weren't added for it."]}}